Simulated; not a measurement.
{"formula": "Cu3TeS3Br", "space_group": "R3m", "property": "relaxed structure and formation energy", "method": {"name": "r²SCAN", "program": "dft", "known_error": "On compounds other than oxides and halides in our tests, it missed measured formation enthalpies by 0.06 eV per atom and volumes by 1.6% on average. Its competing phases and elements may have used any of our builds. Put on one zero, their energies agreed within 0.13 meV per atom in nine of ten, but about one magnetic run in fifty ended in another state."}, "notes": ["A learned potential took the relaxation's first steps, and DFT finished it. No distortion of lower symmetry was looked for, except any that an order of spins or orbitals brings, so the crystal may be unstable against one.", "The values with spin–orbit coupling rest on a further run, with no atom moved. All the others leave it out.", "The hull is built from a list of measured and predicted phases of these elements, in the same method. Most of those were relaxed by a learned potential and then loosely by DFT, which in a few left the potential's cell as it was.", "In our tests the cohesive energies of 22 transition metals missed by 0.4 eV per atom on average, and a compound carries its elements' errors in proportion.", "Our list of phases has no other structure of this formula, so none was compared.", "r²SCAN binds monovalent Cu in halides too weakly against divalent Cu and the metal, by 0.3 to 0.5 eV for each Cu atom in our tests against measurement. So it makes the real CuCl, CuBr and CuI unstable, and halides with less Cu too stable.", "r²SCAN puts Cu's and Ag's filled d levels too high, so such a compound's gap is typically 0.6 to 1.1 eV too narrow, and can close.", "With spin–orbit coupling a gap in r²SCAN is usually too narrow, so it needn't be nearer the real one than the gap without."], "values": {"formation_energy_eV_per_atom": -0.234, "energy_above_hull_meV_per_atom": 53, "cohesive_energy_eV_per_atom": 3.25, "band_gap_eV": 1.07, "gap_is_direct": false, "least_direct_gap_eV": 1.13, "density_g_per_cm3": 4.98, "volume_Å3_per_atom": 20.62, "magnetic_order": "none", "formation_energy_with_spin_orbit_eV_per_atom": -0.23, "band_gap_with_spin_orbit_eV": 0.92, "least_direct_gap_with_spin_orbit_eV": 0.92, "dimensions_of_bonding": 3, "is_polar": true, "nearest_neighbours_Å": {"Cu–S": 2.29, "Te–S": 2.42, "Cu–Br": 2.58}, "neighbours": {"Cu": "3 S (2 at 2.29 and 1 at 2.35 Å), 1 Br at 2.58 Å and 2 Cu at 2.94 Å [CuS₃Br, with angles of 82, 104, 110 and 123°]", "Te": "3 S at 2.42 Å [TeS₃ trigonal pyramid]", "S": "3 Cu (2 at 2.29 and 1 at 2.35 Å) and 1 Te at 2.42 Å", "Br": "3 Cu at 2.58 Å"}, "lowest_mixture_of_other_formulas": [{"formula": "CuS", "space_group": "R-3m", "share_of_atoms": 0.75, "formation_energy_eV_per_atom": -0.293, "structure_is_from": "our own calculations"}, {"formula": "Te2Br", "space_group": "Pnma", "share_of_atoms": 0.161, "formation_energy_eV_per_atom": -0.185, "structure_is_from": "the Materials Project"}, {"formula": "TeBr4", "space_group": "I4_1/amd", "share_of_atoms": 0.089, "formation_energy_eV_per_atom": -0.418, "structure_is_by_analogy": true}], "energy_above_that_mixture_meV_per_atom": 53}, "structure": {"cell": {"a": 7.41, "c": 10.409}, "sites": [["Cu", "9b", 0.1324, 0.8676, 0], ["Te", "3a", 0, 0, 0.6624], ["S", "9b", 0.1643, 0.8357, 0.7773], ["Br", "3a", 0, 0, 0.343]], "relaxed_in": "r²SCAN", "before_relaxation": {"source": "a calculated one from the Alexandria database", "space_group": "R3m", "cell": {"a": 7.492, "c": 10.414}, "sites": [["Cu", "9b", 0.1334, 0.8666, 0], ["Te", "3a", 0, 0, 0.6609], ["S", "9b", 0.1651, 0.8349, 0.7757], ["Br", "3a", 0, 0, 0.3434]]}}, "notes_on_the_results": {"notes": ["Through its 3 S and 1 Br, Cu shares corners with 8 Cu (Cu–S/Br–Cu 80 to 127°) and 3 Te. Through its 3 S, Te shares corners with 9 Cu.", "The formation energy is relative to fcc Cu, trigonal Te, orthorhombic S₈ and solid Br₂.", "The CuS in the mixture lies 8 meV per atom below a measured form, which is in space group P6_3/mmc (COD 9009723).", "No moments survive from a start with parallel spins.", "The band gap is indirect, from the zone-boundary point k = (0, 0, 1.5) to a point near k = (0.18, 0.01, 0.12). The least direct gap lies at Γ. Here k is in the reciprocal axes of the conventional cell."]}, "run_times": {"relaxation_and_ground_state": ["The learned potential PET-MAD, first guess at the structure, which DFT may not use (8 atoms): 8 s on 4 vCPUs (AMD EPYC).", "r²SCAN single point, 3 runs (8 atoms): from 10 s (50 k-points) to 21 s (54 k-points, spin-polarised) on 4 vCPUs (Intel Xeon), summing to 51 s.", "r²SCAN relaxation (8 atoms, 54 k-points, 5 steps): 14 s on 4 vCPUs (Intel Xeon).", "r²SCAN single point with band energies, 3 runs (8 atoms, 54 k-points): from 15 s (bands at 23 k-points) to 24 s (bands at 50 k-points) on 4 vCPUs (Intel Xeon), summing to 54 s.", "r²SCAN+SOC single point with band energies (8 atoms, 50 k-points, bands at 9 k-points): 29 s on 4 vCPUs (Intel Xeon).", "r²SCAN+SOC single point with band energies (8 atoms, 50 k-points, with a search for the band edges over many further k-points): 12 s on 16 vCPUs (Intel Xeon).", "Together these used 14 vCPU-minutes."]}}